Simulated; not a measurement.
{"formula": "Ba7Nb4MoO20", "space_group": "P3m1", "property": "band gap", "method": {"name": "HSE06, without phonons or spin–orbit coupling, but for the values that name the coupling", "program": "dft", "known_error": "In our tests on 35 oxides of early transition metals to which it gave over 4 eV, HSE06's gap was always wider than the measured one, mostly an edge of absorption, by 1.0 eV on average."}, "structure": {"cell": {"a": 5.88, "c": 16.598}, "sites": [["Ba", "1a", 0, 0, 0], ["Ba", "1a", 0, 0, 0.2677], ["Ba", "1a", 0, 0, 0.5632], ["Ba", "1b", "1/3", "2/3", 0.4521], ["Ba", "1b", "1/3", "2/3", 0.7016], ["Ba", "1c", "2/3", "1/3", 0.0977], ["Ba", "1c", "2/3", "1/3", 0.8483], ["Nb", "1a", 0, 0, 0.7767], ["Nb", "1b", "1/3", "2/3", 0.179], ["Nb", "1b", "1/3", "2/3", 0.9257], ["Nb", "1c", "2/3", "1/3", 0.6245], ["Mo", "1c", "2/3", "1/3", 0.3702], ["O", "1b", "1/3", "2/3", 0.2907], ["O", "1c", "2/3", "1/3", 0.2636], ["O", "3d", 0.1625, 0.8375, 0.1428], ["O", "3d", 0.1632, 0.8368, 0.8422], ["O", "3d", 0.4946, 0.5054, 0.9784], ["O", "3d", 0.5061, 0.4939, 0.5695], ["O", "3d", 0.831, 0.169, 0.4046], ["O", "3d", 0.8375, 0.1625, 0.7053]], "relaxed_in": "r²SCAN", "starting_structure": "a calculated one from the Materials Project"}, "values": {"band_gap_eV": 4.04, "gap_type": "indirect", "valence_top_at": "Γ", "conduction_bottom_at": "L", "least_direct_gap_eV": 4.09, "least_direct_gap_at": "M", "band_gap_with_spin_orbit_eV": 4.04}, "ground_state": {"method": "r²SCAN", "program": "dft", "energy_above_hull_meV_per_atom": 7, "band_gap_eV": 2.96, "magnetic_order": "none"}, "notes_on_the_results": {"notes": ["Spin–orbit coupling doesn't change the gap in r²SCAN on this structure, and so is taken not to change HSE06's."]}, "run_times": {"this_property": ["HSE06 single point with band energies (32 atoms, 36 k-points, bands at 2 k-points): 4.7 min on 16 vCPUs (AMD EPYC).", "r²SCAN+SOC single point with band energies (32 atoms, 36 k-points, with a search for the band edges): 34 min on 16 vCPUs (Intel Xeon).", "Together these used 10 vCPU-hours.", "Of these, the runs added for a study of the band edges with spin–orbit coupling used 9.1 vCPU-hours."]}}